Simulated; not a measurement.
{"step": "Ti(NH3)F* → Ti(NH3)* + F*", "face": "TiN(100)", "about": "Part of a network of reactions for the thermal atomic layer deposition of TiN on itself. The slab was cut from the crystal at rev-vdW-DF2's lattice (a = 4.230 Å), and is 6.4 Å thick, with its lowest 50% of atoms held and N and Ti outermost. In rev-vdW-DF2 it had the lowest surface energy of 6 endings with the film's own formula, of 6 low-index faces that aren't polar, each in its smallest cell. In rev-vdW-DF2's tests of this slab with Cl, CO and an adatom, a finer k-mesh than the energies' moved an energy of adsorption by up to 0.03 eV (1.4%), a wider cell (where the site was the same) by 0.010 eV (0.5%), and more held layers by 0.12 eV (6.2%), where the percentages are of those energies' mean size. Its low work function can bring the program's warning of density in the vacuum, but 7.5 Å more vacuum moved the energies of NH₃, NH₂ and Br by under 0.001 eV (0.1% of their binding). Vibrations are taken on a rigid slab, so by the reduced mass the stretch of a bond to one of its N, other than H's, can be a quarter or more too low.", "method": "Plane-wave PAW DFT in our DFT code. rev-vdW-DF2 made the structures and vibrations, from starts that learned potentials proposed, and r²SCAN+rVV10, optB88-vdW and RPBE are single points on those structures. optB88-vdW is close kin to rev-vdW-DF2, so their agreement shows little, and RPBE has no dispersion, so it binds large fragments too weakly. A star marks what is adsorbed. Each fragment is alone in its cell on a clean face, where a film that grows is crowded and rough. Energies are electronic, with no zero-point energy unless they say so. The slab is Ti48N48, with its lowest 48 atoms held, in a cell of 1.07 nm² by 25 Å, with a dipole correction. Its k-mesh is 2×2 shifted for structures and 3×3 for energies, which are extrapolated from a Gaussian smearing of 0.2 eV. Each energy had a search for lower electronic states. rev-vdW-DF2's also tested for a magnet, and the other methods have spin only where it found one. Wavenumbers are with the slab held still, so by the reduced mass the stretch of a bond to one of its atoms is too low, by up to about half where that atom is much the lighter. Reactants and products are each at their lowest found, and apart, from runs that aren't among those timed here. Atoms count as bonded within 1.22 times the sum of their covalent radii plus 0.1 Å, and hollows of different stacking aren't told apart.", "search": "The learned potential PET-MAD began 18 scans and 40 guesses with the bonds half made, and refined the lowest, which it also tried at 24 other places. Another learned potential climbed from 32 copies of the lowest tops. DFT tried 2 of the lowest paths, and a lower one may exist. Moves between sites and conformers are taken to be faster than the step. One calculator jumped between all these structures, which is the likely cause of any warning on its trajectory's energy.", "known_errors": ["Against 15 barriers of small molecules on Ru, Rh, Ir and NiAl, derived from measurements (three are those of functionals that match molecular beams, one of them RPBE), the mean absolute error was 0.41 eV (46% of the mean size) in rev-vdW-DF2, 0.50 (55%) in r²SCAN+rVV10, 0.35 (39%) in optB88-vdW and 0.16 (18%) in RPBE. On average rev-vdW-DF2 put the 7 from the gas 0.56 eV (77%) too low, the 5 splittings on the surface 0.29 eV (31%) too low and the 3 recombinations 0.28 eV (22%) too high. In rev-vdW-DF2, 29 differences between them of over 0.2 eV (0.87 on average) were 58% off, and 86% had the right sign. So rev-vdW-DF2 missed our pass mark (0.2 eV and 25%, with differences under 50% off and 85% right in sign). RPBE met it. Trends between faces are barely tested. No measured case had a halogen, a precursor or a large ligand, or was on Mo or a silicide.", "In all 26 whole reactions that were checked against tabulated enthalpies (of metal halides, carbonyls and RuO₄), all four methods put the way from the gaseous precursor to the film too far uphill, by a mean 1.6 to 1.9 eV a molecule (47% to 57% of the mean size). Their spread doesn't show this error, and how it's shared among the steps is unknown.", "A random 162 steps were searched again on PET-MAD alone, about three times as hard and from another seed. In rev-vdW-DF2 its top was over 0.1 eV lower (about 14% of a typical barrier) in 24, and that much higher in 11. Only 10 of the lower ones were converged saddles that lead to the products, and those were at most 0.5 eV lower.", "As a test of the program alone, VASP made r²SCAN+rVV10 single points on the same structures for 1099 steps of smaller fragments without spin. Its barriers differed from our DFT code's by a mean 0.004 eV (0.6% of their mean size), and by at most 0.03."], "outcome": "The top is a saddle that was converged on DFT's forces, with a negative curvature along its mode. DFT relaxations from its two sides gave the structures before and after it. Those could stop at 0.05 eV/Å, so either may be a shelf and no true minimum.", "top_above_the_reactants_eV": {"rev-vdW-DF2": 0.79, "r²SCAN+rVV10": 0.81, "optB88-vdW": 0.78, "RPBE": 0.71, "range": "0.10 eV, 13% of their mean size (0.03 eV without RPBE)"}, "reaction_energy_eV": {"rev-vdW-DF2": 1.16, "r²SCAN+rVV10": 1.22, "optB88-vdW": 1.15, "RPBE": 1.02, "range": "0.20 eV, 18% of their mean size (0.07 eV without RPBE)", "signs": "agree"}, "rates": {"about": "By transition-state theory, at kT/h over the highest in free energy of the top and the two sides, with no tunnelling, diffusion or count of equivalent paths. Where two fragments meet, a constant is per site, and is to be multiplied by both coverages. The adsorbate's atoms vibrate harmonically on a rigid slab, with imaginary modes and those under 50 cm⁻¹ raised to that, which understates the entropy of what is loosely bound.", "°C": [200, 300, 400], "forward": {"rev-vdW-DF2_zero_point_change_to_the_top_eV": 0.0, "rev-vdW-DF2_prefactor_over_the_top_at_300_°C_per_s": "1.8e+12", "log10_rate_constant_per_s": {"rev-vdW-DF2": [1.0, 3.2, 4.8], "r²SCAN+rVV10": [0.3, 2.7, 4.3], "optB88-vdW": [1.1, 3.3, 4.9], "RPBE": [2.4, 4.4, 5.8], "range": [2.1, 1.7, 1.5], "range_without_RPBE": [0.8, 0.6, 0.6]}}, "backward": "In every method its free energy only falls, so it's at the theory's ceiling of kT/h, about 1e13 per s."}, "in_rev-vdW-DF2": {"apart": {"Ti(NH3)F*": "Ti to 1 N and 4 Ti; F to 1 Ti", "Ti(NH3)*": "Ti to 2 N and 2 Ti", "F*": "F to 1 Ti"}, "along_the_path": {"before": {"eV_against_the_top_on_the_structures_mesh": -0.81, "parting_Ti1–F2_Å": 1.89, "bonded": "Ti to 1 N and 4 Ti; F to 1 Ti"}, "top": {"eV_against_the_top_on_the_structures_mesh": 0.0, "parting_Ti1–F2_Å": 2.66, "bonded": "Ti to 2 N and 2 Ti; F to 1 Ti"}, "after": {"eV_against_the_top_on_the_structures_mesh": -0.11, "parting_Ti1–F2_Å": 3.43, "bonded": "Ti to 2 N and 2 Ti; F to 1 Ti"}}, "at_the_top": {"bonds_to_the_slab_Å": {"Ti1–N(s)": [1.97, 2.17], "Ti1–Ti(s)": [2.43, 2.52], "F2–Ti(s)": [2.0]}, "own_bonds_Å": {"Ti1–N3": 2.24, "N3–H4": 1.02, "N3–H5": 1.04, "N3–H6": 1.02}, "bader_charge_e": 0.31, "bader_charges_e": {"Ti1": 1.07, "F2": -0.79, "N3": -1.15, "H4": 0.36, "H5": 0.44, "H6": 0.36}, "work_function_eV": {"clean": 3.17, "with_it": 2.47}, "d_band_centre_of_the_bonded_atoms_when_clean_eV": 0.79, "largest_move_of_a_slab_atom_Å": 0.23, "wavenumbers_cm-1": "82i 56 110 144 167 191 227 256 338 394 471 574 1141 1572 1604 3219 3388 3446", "structure_Å": "Ti1 0.00 0.00 1.60; F2 -2.29 -1.30 2.02; N3 -0.55 -0.09 3.77; H4 -0.78 0.79 4.23; H5 -1.43 -0.61 3.61; H6 0.05 -0.63 4.40; Ti(s) -1.18 1.16 -0.18; Ti(s) 1.66 -0.76 -0.14; N(s) -0.53 -1.03 0.00; N(s) 0.99 1.31 0.18; Ti(s) -2.69 -1.50 0.07"}}, "notes": ["In rev-vdW-DF2, r²SCAN+rVV10, optB88-vdW, RPBE the top lies below the reactants or the products, so the barrier is only the rise to the higher of those."], "notes_on_the_results": {"doubts": ["The minimum just after the top lies 0.49 eV below the products apart, so the way back from there is that much higher."]}, "run_times": ["a search for a fragment's poses with the learned potential PET-MAD (102 atoms): 333 s on 16 vCPUs (AMD EPYC).", "a search for a step's saddles with the learned potential PET-MAD (102 atoms): 1,166 s on 16 vCPUs (AMD EPYC).", "rev-vdW-DF2 search for a saddle and its ends in our DFT code, with the learned potential PET-MAD choosing the steps, 2 runs (102 atoms): 735 to 1,314 s each on 16 vCPUs (Intel Xeon).", "rev-vdW-DF2 relaxation of a slab in our DFT code (96 atoms): 72 s on 16 vCPUs (Intel Xeon).", "rev-vdW-DF2 single point on a slab in our DFT code, with a search for lower electronic states, 3 runs (96 to 102 atoms): 53 to 1,153 s each on 16 vCPUs (AMD EPYC, Intel Xeon).", "r²SCAN+rVV10 single point on a slab in our DFT code, with a search for lower electronic states, 2 runs (96 to 102 atoms): 141 to 217 s each on 16 vCPUs (AMD EPYC).", "optB88-vdW single point on a slab in our DFT code, with a search for lower electronic states, 2 runs (96 to 102 atoms): 53 to 128 s each on 16 vCPUs (AMD EPYC, Intel Xeon).", "RPBE single point on a slab in our DFT code, with a search for lower electronic states, 2 runs (96 to 102 atoms): 45 to 125 s each on 16 vCPUs (AMD EPYC, Intel Xeon).", "searches for saddles and their ends with a learned potential, and not DFT (102 atoms): 27 s on one shared H100.", "rev-vdW-DF2 force constants of an adsorbate by finite differences in our DFT code (102 atoms): 606 s on 16 vCPUs (AMD EPYC)."]}